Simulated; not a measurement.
{"reaction": "AlCl2(NMe2) → AlCl2 + NMe2", "what": "Loss of NMe2 from dichloro(dimethylamido)aluminium as a radical, in the gas", "ligands": {"NMe2": "dimethylamido"}, "about": "Each species is calculated as one uncharged molecule in vacuum, in its lowest form found, whatever its form in a real solid, liquid or vapour. Molecules are chosen to fill series, and some have never been made.", "series": ["Loss of NMe2 from MCl2(NMe2) as a radical, in the gas", "Loss of X from AlCl2X as a radical, in the gas", "Loss of NMe2 from Al(NMe2)Z2 as a radical, in the gas", "Loss of NMe2 from Al(NMe2)ₙCl₃₋ₙ as a radical, in the gas"], "method": {"program": "The DFT code, in Gaussian basis sets, with all electrons and scalar relativity (X2C).", "structures": "Shapes, conformers and spins were searched with the learned potential OrbMol-v2. The lowest few of each spin were then relaxed in PBE0-D3(BJ), which also gave the harmonic vibrations. That used x2c-TZVPPall on C and H, and the energies' basis on other atoms.", "energies": "Single points on those structures, each with a search for lower electronic states, in x2c-TZVPPall (quadruple zeta from K on) with added diffuse functions, and with no counterpoise correction. Open shells are unrestricted, and so is a singlet where that lowers it. Each species has the spin that is lowest in ωB97M-V, which is the main method. ωB97M(2) is a double hybrid.", "CCSD(T)": "On restricted Hartree–Fock orbitals, in x2c-TZVPPall, plus MP2's change on going to x2c-QZVPPall with added diffuse functions. Hf to Hg instead have cc-pwCVTZ-PP and cc-pwCVQZ-PP, with core potentials. The valence is correlated, with any shells just under it, and the rest is frozen. It isn't extrapolated to a complete basis.", "thermal_terms": "An ideal gas at 1 bar, of rigid rotors with PBE0-D3(BJ)'s unscaled harmonic vibrations. The entropy of modes under about 100 cm⁻¹ is damped by Grimme's formula. Only one conformer counts, so entropies and free energies of floppy molecules are rough. All the methods share these terms, and the spin–orbit shift.", "charges_and_bond_orders": "Intrinsic charges and spin populations come from the DFT code's own form of intrinsic atomic orbitals, and bond orders are Wiberg–Mayer indices in similar orbitals.", "spin_orbit_coupling": "Only degenerate radicals' first-order lowering is counted, from their PBE0 orbitals, or for a free atom from the DFT code's built-in PBE atom."}, "check_against_measurements": "This reaction counts as unchecked, as the check had too few cases like it. On 36 measured main-group bond enthalpies (nearly all to H, halogens or alkyls, and none of them to Ga or In), ωB97M-V is off by a mean of 10 kJ/mol (3.1%), and passes the marks that were set beforehand.", "check_of_the_search": "Of 139 random reactions that were searched again, with 2.5 times the effort and other random starts, 0 of 263 species and 2 of 32 saddles came out over 4 kJ/mol lower. The largest fall in a barrier was 41 kJ/mol (13%). The reaction enthalpies moved by a mean of 0.1 kJ/mol (0.04%). That leaves out 1 whose repeat hadn't ended.", "products_less_reactants": {"enthalpy_at_298_K_kJ_per_mol": {"ωB97M-V": 394.7, "PBE0-D3(BJ)": 368.1, "r²SCAN-D4": 359.4, "ωB97M(2)": 394.9, "CCSD(T)": 395.9}, "agreement": "The 5 values agree on its sign. They span 37 kJ/mol, or 9% of ωB97M-V's.", "its_parts_kJ_per_mol": {"ωB97M-V electronic energy": 408.1, "spin–orbit shift": 0.0, "PBE0-D3(BJ) zero-point energy": -16.1, "heating to 298 K": 2.6}, "PBE0-D3(BJ)_entropy_at_298_K_J_per_mol_K": 190, "ωB97M-V_Gibbs_energy_at_1_bar_kJ_per_mol": {"298 K": 338, "500 K": 299, "700 K": 261}, "D3(BJ)_dispersion's_part_of_PBE0's_value_kJ_per_mol": 10.5}, "the_broken_bond_in_PBE0-D3(BJ)": {"ligand": "NMe2", "distances_Å": {"Al–N": 1.751}, "bond_order": 0.91, "relaxed_force_constant_N_per_m": 422, "ligand's_intrinsic_charge_e": -0.35, "ligand's_Bader_charge_e": -0.77, "electronic_energy_to_part_the_unrelaxed_fragments_kJ_per_mol": 382, "their_relaxation_afterwards_kJ_per_mol": {"the rest": 0, "the ligand": -2}}, "ceilings_on_the_rate": {"method": "A rough ceiling, as no path was searched: the equilibrium constant, times the rate at which the two products would rejoin if every collision of hard spheres 5 Å across did so, and at most kT/h. A barrier to rejoining, a change of spin or the need to line up makes the real rate lower, perhaps by powers of ten. It's the forward rate alone, in the high-pressure limit, so a small molecule at a reactor's pressure can be far slower, and a surface far faster. The rates aren't checked against measurements, and an error of 10 kJ/mol changes one 8-fold at 300 °C. The methods share their entropies, whose error can be tenfold too, and isn't in the spread.", "200 °C": {"log10_of_the_rate_per_s": {"ωB97M-V": -23.8, "PBE0-D3(BJ)": -20.8, "r²SCAN-D4": -19.9, "ωB97M(2)": -23.8, "CCSD(T)": -23.9}, "spread_across_methods_in_powers_of_ten": 4.0, "in_ωB97M-V": {"set_by": "the products' parting", "ΔH_kJ_per_mol": 393, "log10_of_the_prefactor_of_exp(−ΔH/RT)_per_s": 19.7}}, "300 °C": {"log10_of_the_rate_per_s": {"ωB97M-V": -16.2, "PBE0-D3(BJ)": -13.8, "r²SCAN-D4": -13.0, "ωB97M(2)": -16.2, "CCSD(T)": -16.3}, "spread_across_methods_in_powers_of_ten": 3.3, "in_ωB97M-V": {"set_by": "the products' parting", "ΔH_kJ_per_mol": 392, "log10_of_the_prefactor_of_exp(−ΔH/RT)_per_s": 19.6}}, "400 °C": {"log10_of_the_rate_per_s": {"ωB97M-V": -10.9, "PBE0-D3(BJ)": -8.9, "r²SCAN-D4": -8.2, "ωB97M(2)": -10.9, "CCSD(T)": -11.0}, "spread_across_methods_in_powers_of_ten": 2.8, "in_ωB97M-V": {"set_by": "the products' parting", "ΔH_kJ_per_mol": 391, "log10_of_the_prefactor_of_exp(−ΔH/RT)_per_s": 19.5}}}, "species": [{"species": "AlCl2(NMe2)", "name": "dichloro(dimethylamido)aluminium", "formula": "C2H6AlCl2N", "spin": "singlet", "starts_relaxed": {"by the learned potential": 24, "by DFT, until clearly higher": 1}, "in_PBE0-D3(BJ)": {"bonds_to_the_centre": [{"ligand": "Cl", "count": 2, "distances_Å": {"Al–Cl": 2.084}, "bond_order": 0.94, "relaxed_force_constant_N_per_m": 265, "ligand's_intrinsic_charge_e": -0.37}, {"ligand": "NMe2", "count": 1, "distances_Å": {"Al–N": 1.751}, "bond_order": 0.91, "relaxed_force_constant_N_per_m": 422, "ligand's_intrinsic_charge_e": -0.35}], "angles_degrees": {"Cl–Al–Cl": [119], "Cl–Al–N": [120]}, "centre's_charge_e": {"intrinsic": 1.08, "Bader": 2.4}, "dipole_moment_D": 2.26, "highest_filled_level_eV": -6.86, "orbital_gap_eV": 6.0, "zero_point_energy_kJ_per_mol": 225.8, "entropy_at_298_K_J_per_mol_K": 379, "strongest_harmonic_infrared_bands_[cm⁻¹,km/mol]": [[611, 180], [1034, 128], [1219, 76], [2996, 166], [3035, 76]], "atoms_Å": "Al 0.000 0.000 0.000; Cl -0.150 0.585 1.995; Cl 1.377 0.951 -1.242; C -0.979 -1.739 -1.995; N -1.021 -1.278 -0.626; C -1.997 -1.987 0.171; H -0.723 -2.805 -2.047; H -1.952 -1.610 -2.486; H -0.236 -1.186 -2.571; H -2.005 -1.619 1.197; H -3.007 -1.865 -0.240; H -1.780 -3.062 0.198"}}, {"species": "AlCl2", "name": "aluminium dichloride", "formula": "AlCl2", "spin": "doublet", "⟨S²⟩_in_ωB97M-V": 0.751, "starts_relaxed": {"by the learned potential": 8, "by DFT, until clearly higher": 3}, "in_PBE0-D3(BJ)": {"bonds_to_the_centre": [{"ligand": "Cl", "count": 2, "distances_Å": {"Al–Cl": 2.101}, "bond_order": 1.0, "relaxed_force_constant_N_per_m": 241, "ligand's_intrinsic_charge_e": -0.36}], "angles_degrees": {"Cl–Al–Cl": [119]}, "centre's_charge_e": {"intrinsic": 0.72, "Bader": 1.63}, "centre's_intrinsic_spin_population": 0.83, "dipole_moment_D": 1.49, "highest_filled_level_eV": -6.72, "orbital_gap_eV": 3.38, "zero_point_energy_kJ_per_mol": 7.0, "entropy_at_298_K_J_per_mol_K": 290, "strongest_harmonic_infrared_bands_[cm⁻¹,km/mol]": [[144, 7], [456, 46], [571, 169]], "atoms_Å": "Al 0.000 0.000 0.000; Cl 0.997 0.455 -1.792; Cl 0.917 -1.303 1.369"}}, {"species": "NMe2", "name": "dimethylaminyl radical", "formula": "C2H6N", "smiles": "C[N]C", "spin": "doublet", "⟨S²⟩_in_ωB97M-V": 0.754}], "run_times": ["search over shapes, conformers and spins, with the learned potential OrbMol-v2, 3 runs (3 to 12 atoms): 9 to 38 s each on 4 vCPUs (AMD EPYC).", "PBE0-D3(BJ) relaxations and vibrations, in the DFT code, 3 runs (3 to 12 atoms): 16 to 112 s each on 4 vCPUs (AMD EPYC).", "single points in four functionals, with PBE0's charges and bond orders, in the DFT code, 3 runs (3 to 12 atoms): 10 to 87 s each on 4 vCPUs (AMD EPYC).", "CCSD(T) in a triple-zeta basis, and MP2 in a quadruple-zeta one, in the DFT code (12 atoms): 52 s on 16 vCPUs (AMD EPYC).", "CCSD(T) in a triple-zeta basis, and MP2 in a quadruple-zeta one, in the DFT code (3 atoms): 8 s on 4 vCPUs (AMD EPYC).", "CCSD(T) in a triple-zeta basis, and MP2 in a quadruple-zeta one, in the DFT code (9 atoms): 28 s on 8 vCPUs (AMD EPYC).", "PBE0-D3(BJ) single points of the two unrelaxed fragments, in the DFT code (3 atoms): 5 s on 4 vCPUs (AMD EPYC)."]}